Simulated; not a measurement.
{"formula": "K3Y3NpS8", "space_group": "R-3m", "property": "altermagnetism and spin splitting", "method": {"name": "r²SCAN+rVV10", "program": "dft", "known_error": "Its classing of a given order agreed with a second analysis for all 137 antiferromagnets in our tests, so it is as sure as the calculated order and structure."}, "notes": ["The values leave out spin–orbit coupling.", "These values belong to the calculated collinear order, which may well not be the real one, and another order would have others.", "The remaining notes are on the crystal's structure and ground state.", "A partly filled 5f shell has several states in r²SCAN, and a calculation can end in one that is up to 0.1 eV per atom above the lowest, with another gap and another ranking of the magnetic orders.", "The moments on neptunium are the spins alone, without the orbital moment, which opposes the spin and is usually as large or larger. The real moments on neptunium, and their order, may be quite different, or they may vanish.", "r²SCAN puts the filled 5f levels of neptunium too high and the empty ones too low, so the real gap may be much wider than r²SCAN's.", "r²SCAN+rVV10 can choose the wrong magnetic order, or give one to a crystal that really has none."], "structure": {"cell": {"a": 8.013, "c": 22.043}, "sites": [["K", "9d", 0.5, 0, 0.5], ["Y", "9e", 0.5, 0, 0], ["Np", "3a", 0, 0, 0], ["S", "6c", 0, 0, 0.2658], ["S", "18h", 0.1642, 0.8358, 0.0664]], "relaxed_in": "r²SCAN+rVV10", "starting_structure": "a calculated one from the Alexandria database"}, "values": {"is_altermagnet": false, "largest_spin_moment_within_a_sphere_μB": 2.94}, "ground_state": {"method": "r²SCAN+rVV10", "program": "dft", "energy_above_hull_meV_per_atom": null, "magnetic_order": "antiferromagnetic"}, "notes_on_the_results": {"notes": ["In the calculated order, spins are opposed in 2/3 of the Np–Np pairs at 8.01 Å and in 1/3 at 8.68 Å. The real crystal's pattern can be another.", "It isn't an altermagnet, since a translation takes one spin's atoms to the other's, which makes the two spins' bands the same at every k-point. None of the orders that were searched is one.", "The remaining notes are on the crystal's structure and ground state.", "The spins lie 8.0 Å or more apart and hardly couple, so they would be paramagnetic at all but the lowest temperatures.", "The gap can differ in other magnetic orders that lie close in energy.", "The f electrons can settle in several states here, and a plain start needn't reach the lowest. So after a first relaxation and search of the magnetic orders, the DFT code searched for it, on coarse settings and with no symmetry imposed. The r²SCAN+rVV10 structure and order were then found again, starting from that search's orbitals. A lower state may still exist, as in a larger cell. Each search of the orbitals was also tried with a negligible U, of 10⁻⁶ eV, which can change where it ends. The crystal isn't compared with competing phases, since their orbitals weren't searched in that way. The ground state wasn't run with spin–orbit coupling."]}}